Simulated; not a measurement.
{"formula": "HgCdTe2", "space_group": "Cm", "property": "electric field gradients and quadrupole couplings", "method": {"name": "r²SCAN+rVV10", "program": "dft", "known_error": "These runs use's own PAW data, which differ from the ground state's."}, "notes": ["The gradients are for atoms at rest. Vzz is the tensor's principal value of largest size. A coupling is the size of eQVzz/h, for the isotope's tabulated quadrupole moment Q (Stone, IAEA, INDC(NDS)-0833, 2021). A site's number counts its element's sites in the structure's order.", "Spin–orbit coupling is left out, which can move the gradients at and beside Hg and Te. In our tests it moved some heavy elements' by next to nothing, and Bi's in Bi₂Se₃ by over half.", "The remaining notes are on the crystal's structure and ground state.", "The ground state's two gaps alone don't show whether spin–orbit coupling has inverted the bands.", "With spin–orbit coupling a gap in r²SCAN+rVV10 is usually too narrow, unless the bands are inverted, so it needn't be nearer the real one than the gap without."], "caution": "Some of these results are doubtful; see the notes after them.", "structure": {"cell": {"a": 17.09, "b": 4.605, "c": 7.965, "beta": 117.7}, "sites": [["Hg", "2a", 0, 0, 0], ["Hg", "2a", 0.25, 0, 0.5845], ["Cd", "2a", 0.4999, 0, 0.4989], ["Cd", "2a", 0.7499, 0, 0.0842], ["Te", "2a", 0.1871, 0, 0.1875], ["Te", "2a", 0.437, 0, 0.77], ["Te", "2a", 0.6866, 0, 0.688], ["Te", "2a", 0.9367, 0, 0.271]], "relaxed_in": "r²SCAN+rVV10", "starting_structure": "a calculated one from the Alexandria database"}, "values": {"sites": {"Hg1": {"Vzz_1e21_V_per_m2": 0.23, "asymmetry": 0.61, "Vzz_axis": "along a", "isotope": "201Hg", "quadrupole_coupling_size_MHz": 2.18, "highest_NQR_line_MHz": 1.15}, "Hg2": {"Vzz_1e21_V_per_m2": -0.178, "asymmetry": 0.51, "Vzz_axis": "at 50° to its shortest bond (to Te)", "isotope": "201Hg", "quadrupole_coupling_size_MHz": 1.66, "highest_NQR_line_MHz": 0.866}, "Cd1": {"Vzz_1e21_V_per_m2": 0.33, "asymmetry": 0.69}, "Cd2": {"Vzz_1e21_V_per_m2": -0.176, "asymmetry": 0.69}, "Te1": {"Vzz_1e21_V_per_m2": 8.6, "asymmetry": 0.94}, "Te2": {"Vzz_1e21_V_per_m2": -8.65, "asymmetry": 0.17}, "Te3": {"Vzz_1e21_V_per_m2": -7.37, "asymmetry": 0.97}, "Te4": {"Vzz_1e21_V_per_m2": 7.15, "asymmetry": 0.18}}}, "ground_state": {"method": "r²SCAN+rVV10", "program": "dft", "energy_above_hull_meV_per_atom": 9, "magnetic_order": "none"}, "notes_on_the_results": {"notes": ["We haven't compared a gradient at Hg1 and Hg2 with measurement, so the known error doesn't cover it.", "Where the asymmetry is near 1, Vzz's sign and axis say little.", "The remaining notes are on the crystal's structure and ground state.", "Another structure of this formula, one from the Materials Project in space group R3m, lies 5 meV per atom below the crystal.", "In r²SCAN+rVV10, a gap as narrow as this crystal's is often half the real one, or less."]}, "run_times": {"this_property": ["r²SCAN+rVV10 single point with electric field gradients (8 atoms, 135 k-points): 76 s on 4 vCPUs (Intel Xeon)."]}}